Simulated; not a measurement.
{"formula": "Ba2Ho(BO3)2Cl", "space_group": "P2_1/m", "property": "refractive index and optical absorption", "method": {"name": "r²SCAN by independent particles, moved to HSE06's gap, without excitons, local fields, phonons or spin–orbit coupling", "program": "our DFT code"}, "notes": ["The 4f electrons of Ho are held in the core, so every transition from or to them is missing, and the real crystal can absorb light below these onsets.", "The remaining notes are on the crystal's structure and ground state.", "Ho is calculated as trivalent, with its 4f electrons held in the core, so their moment and levels are left out. Its PAW file is pslibrary's, regenerated with an added f projector that was set by agreement with VASP.", "The gap in r²SCAN is usually too narrow, but the 4f levels that are left out, above all Pr's and Tb's, can really lie inside a wide gap, and make the real one narrower still."], "values": {"refractive_index_at_long_wavelengths": 1.75, "electronic_permittivity": 3.05, "refractive_index_at_589_nm": 1.77, "refractive_index_at_589_nm_by_polarisation": {"at 37° from c": 1.72, "along b": 1.78, "at 31° from a": 1.79}, "birefringence_at_long_wavelengths": 0.065, "birefringence_at_589_nm": 0.068, "abbe_number": 55, "onset_of_direct_absorption_at_1_per_μm_eV": 6.38, "onset_above_band_gap_eV": 0.56, "onset_of_direct_absorption_at_10_per_μm_eV": 7.41, "direct_absorption_at_589_nm_per_μm": 0, "efficiency_of_an_ideal_solar_cell_0.5_μm_thick_by_direct_absorption_percent": 0.0}, "structure": {"cell": {"a": 6.412, "b": 5.297, "c": 11.283, "beta": 96.17}, "sites": [["Ba", "2e", 0.0915, 0.25, 0.205], ["Ba", "2e", 0.3433, 0.25, 0.5757], ["Ho", "2e", 0.3484, 0.25, 0.9138], ["B", "2e", 0.6232, 0.25, 0.2733], ["B", "2e", 0.7898, 0.25, 0.9278], ["O", "2e", 0.4761, 0.25, 0.3531], ["O", "2e", 0.9938, 0.25, 0.9075], ["O", "4f", 0.2921, 0.5272, 0.764], ["O", "4f", 0.3255, 0.5303, 0.0649], ["Cl", "2e", 0.8513, 0.25, 0.5869]], "relaxed_in": "r²SCAN", "starting_structure": "a measured one from the Crystallography Open Database"}, "ground_state": {"method": "r²SCAN", "program": "our DFT code", "energy_above_hull_meV_per_atom": 0, "magnetic_order_without_4f_moments": "none"}, "notes_on_the_results": {"notes": ["Every transition is moved up by 1.04 eV, which makes the least direct gap 5.92 eV, as in HSE06. The band gap in HSE06 is 5.82 eV, and without phonons nothing is absorbed between the two.", "The transition across r²SCAN's least direct gap, at Γ, is weak: its Kane energy 2|p|²/m is 0.11 eV, as a mean over polarisations. That is summed over the 2 transitions within about 0.03 eV of the lowest. The first transition at that point whose mean Kane energy is 1 eV or more lies 0.80 eV higher.", "Direct absorption that is under 1 per μm, but can still matter in a thick piece, begins at the least direct gap of 5.92 eV.", "Some polarisation reaches 1 per μm at 6.06 eV, and at 6.90 eV all of them do, a spread of 0.85 eV. The first polarisation lies along b and the last at 45° from a, 90° apart.", "Up to 13 eV, the mean ε₂, smoothed, has a peak of 4.7 at 10.3 eV.", "The onsets share the error of HSE06's gap. In our tests on crystals other than halides to which it gave 4 to 6 eV, HSE06 missed 14 measured band gaps by 0.4 eV on average, nearly always too narrow, and 28 edges of absorption by as much, either way."], "on_the_method": {"known_error": "We have no test with 4f electrons held in the core, and in our tests on 54 other crystals with direct gaps over 1.2 eV, it missed the refractive index measured below the gap by 3% on average."}}, "run_times": {"this_property": ["Our DFT code, HSE06 single point with band energies (24 atoms, 18 k-points, bands at 6 k-points): 3.0 min on 16 vCPUs (AMD EPYC).", "Our DFT code, r²SCAN single point with independent-particle optics, 2 runs (24 atoms, 48 k-points): 34 s (1 k-point for the optics, 79 empty bands) and 13 min (109 empty bands) on 4 vCPUs (AMD EPYC).", "Together these used 1.7 vCPU-hours."]}}